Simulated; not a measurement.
{"material": "amorphous C₆₁H₂₄B₁₅ at 2.814 g/cm³", "nominal_atomic_percent": {"B": 15.0, "C": 61.0, "H": 24.0}, "how_its_cells_were_made": "Learned potentials (NEPs) cooled 6 melts of about 120 atoms (starting temperature 4000 K) at 8.8 to 560 K/ps, at the stated density. Of several coolings of each, the amorphous one of lowest energy was annealed by the learned potential PET-MAD. The amorphous ones were 6 from NEP89. VASP, in r²SCAN+rVV10 without spin, then relaxed each glass's atoms at 0 K. Springs hindered gas molecules from forming while it was hot. The density is an input. So fast a quench leaves far more dangling bonds than a real film has, and the composition may really crystallise or unmix.", "cells": 6, "density": {"method": "It's an input.", "g_per_cm3": 2.81}, "pressure": {"method": "The static pressure at that density, in r²SCAN+rVV10 by our DFT code.", "known_error": "It was within 1.5 GPa of VASP's in 19 films. It depends on the quench, and isn't a prediction of a deposited film's stress.", "caution": "Some of these results are doubtful; see the notes after them.", "gpa": 31.1, "notes_on_the_results": {"caution": ["At this density the quenched network is strongly compressed, so the values below aren't those of a film that is free of stress."]}}, "thermal_conductivity": {"method": "Calculated by the harmonic theory of Allen and Feldman, in r²SCAN+rVV10 without spin, by our plane-wave PAW DFT code. That relaxed each cell's atoms again at its volume, to 0.003 eV/Å, and found its force constants by perturbation theory, at 500 eV and the k-point (¼, ¼, ¼). They were interpolated to 4×4×4 wavevectors, with the long-ranged forces of the Born charges. Those forces are left out in cells 3, 4 and 6, where the filled and empty levels at that k-point, which may be a defect's, lie within 0.5 eV, and the levels there are smeared by 0.05 eV. A mode's diffusivity sums its couplings to the others by the heat flux, and we gave that sum's delta function a Gaussian's standard deviation of 2.7 to 2.9 meV, which is four spacings of the lower half of the modes. The modes have Bose–Einstein statistics, and the structure is frozen at every temperature. Anharmonicity, the long free paths of sound waves, any electrons' heat and a film's interfaces are left out.", "known_error": "It failed its check, and can read far too low. For 17 films of silicon nitride, silicon and carbon at room temperature, it gave a median 0.7 of the measured value, and 0.4 to 1.0 for eight in ten. It told them apart no better than one constant does. Hydrogenated silicon came out at a third of the measured value, and a bulk diamond-like carbon at under a tenth. Three carbon films read 0.8 to 1.5 at room temperature, and 0.4 to 0.9 at 100 K.", "numerical_tests": "In tests on ten networks' cells, more k-points moved the value at 300 K by 1% or less, and the Born charges' forces by up to 3%. Twice the atoms raised silicon's by 11%. VASP's force constants, with our own sum, agreed within about 1% in one cell.", "cautions": ["Some of these results are doubtful; see the notes after them."], "at_300_k_w_per_m_k": 1.94, "its_standard_error_over_the_cells": 0.02, "by_cell_at_300_k_w_per_m_k": {"1": 1.99, "2": 1.98, "3": 1.92, "4": 1.91, "5": 1.94, "6": 1.88}, "thermal_diffusivity_at_300_k_mm2_per_s": 0.893, "by_temperature_w_per_m_k": {"100 K": 0.441, "150 K": 0.84, "200 K": 1.25, "250 K": 1.62, "300 K": 1.94, "400 K": 2.43, "500 K": 2.76, "600 K": 2.99}, "notes_on_the_results": {"cautions": ["In every cell, halving or doubling the Gaussian changes the value at 300 K by 10 to 16%.", "In every cell, halving or doubling the Gaussian changes the value at 100 K by 32 to 49%."]}}, "minimum_thermal_conductivity": {"method": "Cahill and Pohl's formula, for comparison, with the speeds of sound from Voigt's averages of VASP's r²SCAN+rVV10 elastic constants. For those a learned potential proposed how the ions follow a strain.", "known_error": "For 17 films, the value at 300 K was a median 0.75 of the measured one, and 0.55 to 1.5 for eight in ten. It told them apart no better than one constant does.", "longitudinal_and_transverse_speeds_km_per_s": [14.9, 8.7], "at_300_k_w_per_m_k": 2.0, "at_high_temperature_w_per_m_k": 5.8}, "thermodynamics": {"method": "Our harmonic sums over the same r²SCAN+rVV10 modes of our DFT code, at constant volume.", "known_error": "They weren't checked against measurements. They leave out anharmonicity, expansion, the glass transition and the configurational entropy.", "heat_capacity_j_per_g_k": {"100 K": 0.0818, "150 K": 0.215, "200 K": 0.385, "250 K": 0.576, "300 K": 0.771, "400 K": 1.14, "500 K": 1.43, "600 K": 1.66}, "vibrational_entropy_at_300_k_j_per_k_and_mole_of_atoms": 3.66, "zero_point_energy_mev_per_atom": 205.0}, "vibrations": {"method": "Our sums over the same harmonic r²SCAN+rVV10 modes and Allen–Feldman diffusivities of our DFT code, with the cells pooled. A participation ratio is 1 where all atoms share a mode's energy equally.", "known_error": "They weren't checked against measurements. In four cells of various glasses, VASP's wavenumbers agreed within about 5 cm⁻¹ (root mean square). So small a cell describes the lowest band poorly, and overstates a localised mode's participation ratio.", "columns": ["per cent of the modes", "their mean diffusivity in mm²/s", "per cent of the conductivity at 300 K", "their mean participation ratio at Γ", "per cent of the infrared intensity at Γ, by the Born charges of cells 1, 2 and 5"], "by_wavenumber_per_cm": {"0 to 200": [1.0, 3.893, 14.4, 0.23, 0.5], "200 to 400": [7.1, 1.29, 30.3, 0.38, 4.5], "400 to 600": [12.6, 0.876, 27.6, 0.42, 8.3], "600 to 800": [14.0, 0.721, 17.1, 0.44, 9.3], "800 to 1000": [13.4, 0.501, 6.9, 0.4, 11.7], "1000 to 1200": [17.6, 0.274, 2.8, 0.36, 16.1], "1200 to 1400": [17.8, 0.131, 0.8, 0.27, 13.2], "1400 to 1600": [7.1, 0.039, 0.1, 0.09, 9.5], "1600 to 1800": [1.0, 0.003, 0.0, 0.02, 3.4], "1800 to 2000": [0.3, 0.0, 0.0, 0.01, 0.7], "2000 to 2200": [0.3, 0.001, 0.0, 0.01, 2.8], "2200 to 2400": [0.3, 0.0, 0.0, 0.01, 1.7], "2400 to 2600": [0.2, 0.008, 0.0, 0.01, 5.7], "2600 to 2800": [0.4, 0.001, 0.0, 0.01, 2.3], "2800 to 3000": [1.0, 0.002, 0.0, 0.01, 3.5], "3000 to 3200": [2.7, 0.002, 0.0, 0.01, 4.9], "3200 to 3400": [2.6, 0.001, 0.0, 0.01, 1.9], "3400 to 3600": [0.4, 0.0, 0.0, 0.01, 0.1]}}, "dielectric_response": {"method": "Perturbation theory in r²SCAN+rVV10 by our DFT code, on a shifted 2×2×2 mesh, with the ions' part from the harmonic modes at Γ. One soft mode can dominate that part in a cell, so these are medians over cells 1, 2 and 5.", "known_error": "These weren't checked against measurements, and defect levels in a quenched cell's gap can inflate them. In 16 cells the electronic constant was a median 7% above that of a method in VASP, and the static one 11%.", "electronic_dielectric_constant": 8.92, "static_dielectric_constant": 10.0, "mean_born_charges_e": {"B": 1.01, "C": -0.26, "H": 0.0}}, "run_times": ["r²SCAN+rVV10 relaxation, perturbation theory with a field and Allen–Feldman sums in our DFT code, 3 runs (118 to 123 atoms): 405 to 458 s each on 16 vCPUs (AMD EPYC).", "r²SCAN+rVV10 relaxation, perturbation theory and Allen–Feldman sums in our DFT code, 3 runs (118 atoms): 328 to 376 s each on 16 vCPUs (AMD EPYC)."]}